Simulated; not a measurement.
{"formula": "(C8H12N2)(C2H2O4)", "space_group": "P-1", "property": "band gap", "method": {"name": "HSE06, without phonons or spin–orbit coupling, but for the values that name the coupling", "program": "dft", "known_error": "In our tests on crystals of molecules or rare-gas atoms, HSE06's gap was 2 to 4.6 eV narrower than our G₀W₀'s and 3.8 narrower than one measured band gap, though 0.3 above one edge of absorption."}, "notes": ["Coordinates of k are in the reciprocal axes of the conventional cell."], "caution": "The crystal's structure or ground state is in some doubt; see the notes after the results.", "values": {"band_gap_eV": 4.28, "gap_type": "direct", "valence_top_at": "zone-boundary point k = (0.5, 0.5, 0.5)", "conduction_bottom_at": "zone-boundary point k = (0.5, 0.5, 0.5)", "least_direct_gap_eV": 4.28, "band_gap_with_spin_orbit_eV": 4.28}, "structure": {"cell": {"a": 3.67, "b": 8.268, "c": 8.523, "alpha": 81.48, "beta": 78.39, "gamma": 85.69}, "sites": [["C", "2i", 0.025, 0.4468, 0.0801], ["C", "2i", 0.1451, 0.955, 0.353], ["C", "2i", 0.1864, 0.8526, 0.4954], ["C", "2i", 0.3004, 0.9054, 0.191], ["C", "2i", 0.3843, 0.6892, 0.4917], ["H", "2i", 0.0547, 0.772, 0.8045], ["H", "2i", 0.1957, 0.5993, 0.4757], ["H", "2i", 0.2125, 0.7849, 0.1797], ["H", "2i", 0.2164, -0.0046, 0.0968], ["H", "2i", 0.3824, 0.3106, 0.6104], ["H", "2i", 0.3956, 0.1041, 0.8304], ["H", "2i", 0.4828, 0.6479, 0.604], ["O", "2i", 0.0781, 0.7029, 0.9133], ["O", "2i", 0.1461, 0.5, 0.1838], ["N", "2i", 0.0394, 0.8997, 0.6392]], "relaxed_in": "r²SCAN+rVV10", "starting_structure": "a measured one from the Crystallography Open Database"}, "ground_state": {"method": "r²SCAN+rVV10", "program": "dft", "energy_above_hull_meV_per_atom": 154, "band_gap_eV": 3.23, "magnetic_order": "none"}, "notes_on_the_results": {"notes": ["Spin–orbit coupling doesn't change the gap in r²SCAN on this structure, and so is taken not to change HSE06's.", "The remaining notes are on the crystal's structure and ground state.", "Its volume ends 6% smaller than in the measured structure from which it began. The calculation leaves out thermal and zero-point expansion.", "Another structure of this formula, in space group P2_1/c, made of separate C₅H₇O₂N molecules, lies 20 meV per atom below the crystal."]}, "run_times": {"this_property": ["HSE06 single point with band energies (30 atoms, 20 k-points, bands at 7 k-points): 14 s on 16 vCPUs (AMD EPYC).", "r²SCAN single point, 2 runs (30 atoms): 6 s (40 k-points) and 11 s (160 k-points) on 16 vCPUs (AMD EPYC).", "r²SCAN single point with band energies, 2 runs (30 atoms, 40 k-points): 8 s (bands at 51 k-points) and 10 s (bands at 153 k-points) on 16 vCPUs (AMD EPYC).", "r²SCAN+SOC single point with band energies (30 atoms, 40 k-points, with a search for the band edges over many further k-points): 12 s on 16 vCPUs (AMD EPYC).", "Together these used 16 vCPU-minutes.", "Of these, the runs added for a study of the band edges with spin–orbit coupling (methods run: r²SCAN, r²SCAN+SOC) used 13 vCPU-minutes.", "A calculation may also rest on runs that weren't added for it."]}}